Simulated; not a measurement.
{"formula": "AgInSn", "space_group": "Ima2", "property": "optical response and colour of a metal", "method": {"name": "r²SCAN", "program": "dft", "known_error": "In our tests on 21 metals, its reflectance near 633 nm missed the measured one by 4 percentage points in the median, but by 19 to 28 in copper, TiN and AuAl₂, and in an earlier test by 38 in VN."}, "notes": ["The spectrum is that of independent particles, without local fields or spin–orbit coupling. The free electrons' damping isn't calculated, but taken as 0.1 eV. The transitions between bands are smeared by 0.1 eV, and their lifetimes, which would smooth peaks and dips, are left out.", "A reflectance is a flat surface's at normal incidence, and the colour is that of its mirror reflection in daylight. They and ε are means over polarisations. The film is free-standing and has that mean ε, and the sunlight is AM1.5G. The sphere is far smaller than the wavelength, and a value for a range is a mean over photon energy.", "r²SCAN puts the filled d bands of Ag too high, so any transitions from them begin too low, in a true metal by some tenths of an eV.", "The lowest plasmon is taken as the first energy at which ε₁ rises through zero with an ε₂ under 2, or under 5 if that zero is sharp. The strongest peak of energy loss can lie far higher. Over 8 eV ε₁ often grazes zero, so the plasmon can be many eV wide, and another zero could have counted. Its energy hasn't been tested against measurement.", "The remaining notes are on the crystal's structure and ground state.", "r²SCAN puts grey tin, the reference for Sn, about 0.1 eV per atom too far below white tin, the metal (against the real difference in Mehl et al., arXiv:2010.07168). So a metal's formation energy can be about 0.1 eV too high for each Sn atom, as our fit to measured intermetallics also finds, with a wide scatter. That changes its energy above the hull only where elemental Sn is a competing phase."], "values": {"unscreened_plasma_energy_of_free_electrons_eV": 7.02, "least_unscreened_plasma_energy_over_polarisations_eV": 6.8, "polarisation_of_plasmon_and_onset": "none, as they are those of the mean ε", "lowest_plasmon_eV": 12.22, "interband_onset_eV": null, "reflectance_percent": {"450 nm": 76, "550 nm": 80, "633 nm": 80, "650 nm": 80}, "permittivity_at_633_nm": {"ε1": -28, "ε2": 24}, "interband_ε2": {"0.5 eV": 149, "0.75 eV": 97, "1 eV": 65, "1.25 eV": 44, "1.5 eV": 37, "2 eV": 23, "3 eV": 10, "5 eV": 2.6}, "plasmonic_quality_−ε1/ε2_at_633_nm": 1.1, "colour_CIELAB": {"L*": 92, "a*": 0, "b*": 2, "C*": 2}, "sunlight_absorbed_by_an_opaque_piece_percent": 19, "daylight_through_a_10_nm_film_percent": 16, "width_of_hyperbolic_range_eV": 0.0, "absorption_of_a_small_sphere_in_water_um2_per_um3": {"400 to 700 nm": 8.6, "700 to 1350 nm": 1.9}, "mean_interband_ε2_from_800_to_2500_nm": 72}, "structure": {"cell": {"a": 5.805, "b": 6.9, "c": 6.874}, "sites": [["Ag", "4a", 0, 0, 0], ["In", "4b", 0.25, 0.1594, 0.3399], ["Sn", "4b", 0.25, 0.6541, 0.1526]], "relaxed_in": "r²SCAN", "starting_structure": "a calculated one from the Alexandria database"}, "ground_state": {"method": "r²SCAN", "program": "dft", "energy_above_hull_meV_per_atom": 89, "magnetic_order": "none"}, "notes_on_the_results": {"notes": ["The free electrons' plasma energy is 7.02 eV (7.3 along a, 7.0 along b and 6.8 along c). With the transitions between bands, the lowest plasmon lies at 12.22 eV, where the mean ε₁ rises through zero and ε₂, with the free electrons' part, is 0.52.", "The mean ε₂ of the transitions between bands is already over 1 at 0.3 eV, the lowest energy that is looked at, so no onset is given. A clear window, in which it stays under 1 just above the plasmon, is looked for only where the plasmon lies under 5 eV.", "At 633 nm, depending on the polarisation, it reflects 79% along a, 79% along b and 81% along c, a contrast of 3 points by the unrounded values.", "The absorption of a small sphere of it in water has no strong, clear peak between 0.5 and 5 eV, but rises to 155 μm² per μm³ by 5 eV. The sphere's plasmon needs ε₁ near −3.5 and a small ε₂."]}, "run_times": {"this_property": ["r²SCAN single point with independent-particle optics (6 atoms, 500 k-points, 89 bands, k·p interpolation between the k-points): 95 s on 4 vCPUs (AMD EPYC)."]}}